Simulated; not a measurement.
{"formula": "SrLa2Zn6", "space_group": "P6/mmm", "property": "plasma frequency and Fermi velocity", "method": {"name": "r²SCAN", "program": "The DFT code and BoltzTraP2 26.3.1", "known_error": "In our tests on 28 metals, its plasma frequencies missed the measured ones by 13% in the median and were mostly too high, most of all in the magnets Fe and FeSn, at 1.7 and 2.6 times the measured."}, "notes": ["BoltzTraP2 interpolated the bands from 3672 irreducible k-points. The sums over the Fermi surface are at 300 K, without spin–orbit coupling. The plasma frequency is Drude's, unscreened. All electrons are taken to have one mean free path λ, which isn't calculated. Correlations that make electrons heavier are left out."], "structure": {"cell": {"a": 7.945, "c": 3.838}, "sites": [["Sr", "1a", 0, 0, 0], ["La", "2c", "1/3", "2/3", 0], ["Zn", "6k", 0.3337, 0, 0.5]], "relaxed_in": "r²SCAN", "starting_structure": "a calculated one from the Alexandria database"}, "values": {"plasma_frequency_eV": 3.49, "rms_fermi_velocity_1e5_m_per_s": 3.5, "resistivity_times_mean_free_path_1e-16_ohm_m2": 16.2, "lowest_plasma_frequency_eV": 3.04, "highest_plasma_frequency_eV": 4.23, "resistivity_times_mean_free_path_along_best_axis_1e-16_ohm_m2": 11.1, "resistivity_times_mean_free_path_along_worst_axis_1e-16_ohm_m2": 21.1}, "ground_state": {"method": "r²SCAN", "program": "dft", "energy_above_hull_meV_per_atom": 28, "magnetic_order": "none"}, "notes_on_the_results": {"notes": ["The plasma frequency is 3.04 eV in the ab plane and 4.23 along c, with a root mean square of 3.49. On their own k-mesh, these sums have 0.89 states per eV and atom at the Fermi level.", "The resistivity times λ is 21.1 × 10⁻¹⁶ Ω m² in the ab plane and 11.1 along c, with a harmonic mean of 16.2."]}, "run_times": {"this_property": ["r²SCAN single point with band energies (9 atoms, 250 k-points, bands at 49 k-points): 12 s on 4 vCPUs (AMD EPYC).", "r²SCAN single point with band energies, 14 runs (9 atoms, 250 k-points): from 10 s (bands at 108 k-points) to 25 s (bands at 918 k-points) on 16 vCPUs (AMD EPYC), summing to 4.2 min.", "BoltzTraP2, band interpolation and Boltzmann transport, 5 runs (9 atoms, 9 bands): from 4 s (108 irreducible k-points) to 19 s (1,344 irreducible k-points) on 4 vCPUs (Intel Xeon), summing to 42 s.", "BoltzTraP2, band interpolation and Boltzmann transport (9 atoms, 9 bands, 3,672 irreducible k-points): 97 s on 32 vCPUs (Intel Xeon).", "Together these used 2.0 vCPU-hours."]}}